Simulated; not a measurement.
{"material": "amorphous Hf₅₉Si₂₃Y₁₈ oxynitride with 24% N", "nominal_atomic_percent": {"Hf": 21.81, "N": 15.13, "O": 47.91, "Si": 8.5, "Y": 6.65}, "how_its_cells_were_made": "The learned potential PET-MAD-S 1.6 cooled 6 melts of about 100 atoms (starting temperature 4300 to 4500 K) at 96 to 99 K/ps, with its pressure corrected to DFT's, to 45% of their starting temperature, and then to 300 K in a few ps. VASP, in r²SCAN+rVV10 without spin, then relaxed each glass's atoms and volume at 0 K. Springs kept the hot anions from pairing. So fast a quench leaves more disorder than a real glass has, and the composition may really crystallise or unmix.", "cell": "Number 5 of 6. One cell's values scatter about the glass's.", "atoms_in_the_cell": {"Hf": 22, "N": 15, "O": 48, "Si": 8, "Y": 7}, "structure": {"method": "A learned potential's quench, last relaxed in r²SCAN+rVV10 by our DFT code.", "cubic_cell_side_angstrom": 10.925, "positions_angstrom": {"Hf": [[6.39, 2.05, 5.34], [8.92, 7.28, 1.84], [10.13, 4.61, 0.73], [1.63, 3.06, 2.81], [6.01, 10.79, 1.91], [2.0, 9.43, 8.74], [1.32, 7.03, 6.7], [1.62, 1.36, 7.17], [4.49, 9.6, 6.36], [6.98, 5.39, 0.03], [5.22, 8.01, 0.35], [1.05, 10.18, 3.92], [9.22, 4.74, 7.72], [9.27, 3.79, 4.04], [1.37, 4.65, 9.3], [4.3, 2.7, 0.56], [3.61, 1.21, 4.22], [4.32, 6.9, 8.43], [5.32, 4.55, 3.39], [0.73, 5.97, 3.75], [8.09, 10.1, 10.49], [8.66, 2.44, 9.92]], "N": [[5.04, 4.69, 1.32], [7.08, 3.51, 3.47], [1.68, 1.13, 3.51], [2.71, 3.96, 0.09], [0.26, 8.59, 7.73], [2.03, 2.95, 8.34], [2.22, 5.37, 2.47], [8.85, 6.08, 0.07], [6.06, 9.86, 0.01], [10.22, 10.55, 2.99], [10.43, 3.57, 9.76], [9.6, 5.29, 2.77], [5.11, 8.74, 2.54], [8.06, 3.56, 0.66], [3.3, 9.96, 4.61]], "O": [[3.76, 2.81, 2.76], [4.08, 0.16, 2.37], [10.87, 7.44, 2.46], [4.9, 3.47, 5.05], [3.41, 1.12, 10.7], [5.02, 0.7, 5.71], [1.0, 8.71, 10.26], [0.39, 3.85, 4.14], [6.75, 7.0, 1.26], [8.88, 1.97, 2.58], [9.31, 8.69, 0.48], [8.41, 8.97, 8.94], [3.85, 8.56, 9.62], [5.82, 6.69, 9.8], [2.6, 5.86, 8.16], [8.93, 4.56, 5.79], [9.1, 9.14, 5.96], [7.38, 4.23, 9.06], [10.84, 2.18, 6.4], [5.33, 2.81, 9.72], [6.58, 0.62, 3.73], [3.33, 10.81, 7.68], [4.99, 4.83, 7.95], [1.07, 0.3, 8.88], [7.75, 8.2, 3.29], [3.5, 6.74, 0.54], [5.74, 6.42, 3.96], [8.03, 10.69, 1.68], [2.73, 2.19, 5.75], [6.15, 2.52, 7.32], [2.9, 8.25, 7.18], [8.41, 1.42, 5.53], [6.19, 8.95, 5.04], [9.62, 0.12, 7.55], [0.09, 5.68, 7.88], [6.17, 1.86, 1.39], [9.73, 0.86, 0.22], [5.29, 7.57, 6.94], [7.46, 0.88, 9.6], [8.45, 6.49, 7.94], [8.76, 2.61, 7.85], [0.57, 10.5, 5.89], [6.01, 10.02, 7.64], [0.58, 5.91, 10.78], [0.75, 7.68, 4.92], [0.34, 2.85, 1.38], [1.98, 5.49, 5.49], [2.27, 9.18, 2.37]], "Si": [[9.49, 0.57, 1.85], [3.34, 5.21, 1.14], [9.43, 1.56, 6.82], [7.46, 2.73, 2.0], [10.36, 9.74, 6.83], [3.69, 9.58, 3.02], [5.95, 3.63, 8.45], [6.16, 7.97, 3.71]], "Y": [[1.51, 7.63, 1.02], [8.31, 10.24, 4.24], [7.38, 8.27, 7.17], [3.26, 4.1, 6.61], [9.98, 7.54, 9.51], [5.22, 0.42, 9.12], [1.27, 1.79, 10.42]]}}, "density": {"method": "The volume that VASP's r²SCAN+rVV10 gave after the learned potential's quench.", "known_error": "It was 4% from the measured density (root mean square) in 45 oxide glasses and dense films.", "g_per_cm3": 7.32}, "thermal_conductivity": {"method": "Calculated by the harmonic theory of Allen and Feldman, in r²SCAN+rVV10 without spin, by our plane-wave PAW DFT code. That relaxed the cell's atoms again at its volume, to 0.003 eV/Å, and found its force constants by perturbation theory, at 500 eV and Γ. They were interpolated to 4×4×4 wavevectors, with the long-ranged forces of the Born charges. A mode's diffusivity sums its couplings to the others by the heat flux, and we gave that sum's delta function a Gaussian's standard deviation of 1.2 meV, which is four spacings of the lower half of the modes. The modes have Bose–Einstein statistics, and the structure is frozen at every temperature. Anharmonicity, the long free paths of sound waves, any electrons' heat and a film's interfaces are left out.", "known_error": "It usually reads low, and it failed its check on films. For about 55 bulk oxide glasses at room temperature, it gave a median 0.8 of the measured value, and 0.65 to 1.1 for eight in ten. About a quarter of those were measured as diffusivities, which we multiplied by our own heat capacities. For 19 oxide and nitride films the median was 0.8 too, but that range was 0.5 to 1.6, and it predicted the changes between one laboratory's films no better than assuming none. In–Zn and In–Ga–Zn oxides read 0.45 to 0.75, and no oxide of Hf or Zr could be checked. Other temperatures are nearly unchecked, and the cold values can be much lower still, as Si₃N₄'s was at 100 K.", "at_300_k_w_per_m_k": 0.713, "along_x_y_and_z_at_300_k_w_per_m_k": [0.699, 0.712, 0.729], "by_temperature_w_per_m_k": {"100 K": 0.356, "150 K": 0.486, "200 K": 0.585, "250 K": 0.659, "300 K": 0.713, "400 K": 0.784, "500 K": 0.824, "600 K": 0.849}}, "dielectric_response": {"method": "Perturbation theory in r²SCAN+rVV10 by our DFT code, on a shifted 2×2×2 mesh, with the ions' part from the harmonic modes at Γ. One soft mode can dominate that part in a cell.", "known_error": "These weren't themselves checked against measurements. In 356 oxide cells both constants were a median 2% above those of a method in VASP, whose static constant erred by about 25% against measured oxides. That one was 1.6 to 1.8 times too high for five of nine films with much La or Zr, and only 0.4 to 0.6 of the four highest measured constants, those of Nb₂O₅, SrTa₂O₆, LaLuO₃ and a bismuth borate.", "electronic_dielectric_constant": 4.4, "static_dielectric_constant": 16.2, "mean_born_charges_e": {"Hf": 4.74, "N": -2.9, "O": -2.4, "Si": 3.43, "Y": 3.86}}, "run_times": ["r²SCAN+rVV10 relaxation, perturbation theory with a field and Allen–Feldman sums in our DFT code (100 atoms): 608 s on 16 vCPUs (AMD EPYC)."]}